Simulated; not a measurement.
{"title": "Dissociative adsorption, on bare monoclinic HfO₂(-111): Ta(NMe₂)₅ dissociates at its bond to NMe₂", "sort": "dissociative adsorption", "process": "Steps of this sort occur in chemical vapour and atomic layer deposition. These molecules and this surface are one of many combinations that were calculated for comparison, and need not be a working process.", "equation": "Ta(NMe₂)₅ → Ta(NMe₂)₄* + NMe₂*", "notation": "A star marks what is bound to the surface. NMe₂ is dimethylamido.", "surface": "bare monoclinic HfO₂(-111)", "molecules": ["Ta(NMe₂)₅, pentakis(dimethylamido)tantalum (PDMAT)"], "series": [{"series": "on several surfaces: Ta(NMe₂)₅ dissociates at its bond to NMe₂", "what_changes": "the surface", "here": "bare monoclinic HfO₂(-111)"}, {"series": "on bare monoclinic HfO₂(-111): TaL₅ dissociates at its bond to L", "what_changes": "the ligand L", "here": "NMe₂"}], "method": {"slab": "The slab was cut from the bulk crystal, with 3 trilayers, of which the lowest is held. Its back is bare and relaxed. The cell has r²SCAN+rVV10's own lattice constants. For this record DFT relaxed all but the 36 held atoms of the slab's 108 (Hf₃₆O₇₂), in a periodic cell of 11.87 by 12.09 Å at 114° (1.31 nm²) that is 27.5 Å high.", "dft": "Plane-wave PAW DFT in our DFT code, with a cutoff of 540 eV (around which the plane waves fade out), the Γ point alone, Gaussian smearing of 0.01 eV and a dipole correction. Each gas is one molecule in a box, at the same cutoff. Structures were converged on r²SCAN+rVV10's own forces, to 0.03 eV/Å unless a doubt says otherwise, by our optimiser, in which a learned potential only chooses the next point. Each energy is then a single point with a search for lower electronic states, magnetic ones included. The values in HSE06-D3(BJ), rev-vdW-DF2, RPBE and ωB97M-V are such single points on r²SCAN+rVV10's structures, and not those methods' own minima or saddles. RPBE has no dispersion term, so can put a state that dispersion binds, as it does a large adsorbed molecule, far too high.", "search": "Paths were searched with the potential PET-MAD (PET-MAD-S 1.6, learned from r²SCAN without spin), with D3(BJ) added. From 16 choices of reacting atoms it relaxed 285 poses with the bonds half made, tried to climb from 35 of them to saddles, and drove the bonds from 52 other starts, and found 21 paths, repeats included. The choices were of these sorts: with the molecule's Ta brought to an O atom bonded to two Hf, and its N to a Hf atom bonded to six O, across the bond between those; with the molecule's Ta brought to an O atom bonded to two Hf, and its N to a Hf atom bonded to six O; with the molecule's Ta brought to an O atom bonded to three Hf, and its N to a Hf atom bonded to six O, across the bond between those; with the molecule's Ta brought to an O atom bonded to three Hf, and its N to a Hf atom bonded to six O; with the molecule's Ta brought to an O atom bonded to four Hf, and its N to a Hf atom bonded to six O; with the molecule's Ta brought to an O atom bonded to four Hf, and its N to a Hf atom bonded to six O, across the bond between those. A second learned potential made 182 further searches for saddles and relaxed 200 poses of the adsorbed gas. The path that is given began as the second potential's proposal. 4 of the lowest paths were then tried in DFT. The record gives one that runs downhill from the gas if there is one, and otherwise the lowest, preferring those without side reactions. Each saddle has a negative curvature in DFT, and was followed down on both sides. A lower path, or another reaction altogether, may exist. Any barrier between the gas and the path's start wasn't searched for in DFT.", "warnings": "The optimiser's points go through the program's interface for dynamics, which can warn of a trajectory's energy whenever the search jumps to an unrelated structure. A real change of electronic state at a given structure shows against its single point, and is then listed as a doubt."}, "known_errors": ["This sort of step missed our check against measurements. Against 2 measured activation energies of water's and methanol's sticking on Si(001), with zero-point terms added, r²SCAN+rVV10 was off by 0.45 eV on average (123% of their mean size), and too low in each. On the same structures the error was 0.27 eV (74%) in HSE06-D3(BJ), 0.33 eV (92%) in rev-vdW-DF2, 0.15 eV (40%) in RPBE. An apparent activation energy of sticking is only a rough measure of the saddle's energy from the gas. No precursor was checked.", "In 97 random steps of this kind, searched with one potential, a second search with twice the tries found a path more than 0.1 eV lower, or one with no barrier, in 16, where barriers averaged 0.9 eV. Three slower ones hadn't ended, and neither search can find a mechanism that wasn't among its routes.", "On our structures, mostly of non-metals, VASP's single points repeated 133 of r²SCAN+rVV10's barriers to 0.008 eV on average (1% of their mean size), and 159 reaction energies to 0.012 eV (1%). A finer k-mesh moved such values by under 0.01 eV on average (under 1%), and by 0.17 eV at most.", "Energies are electronic ones, extrapolated to no smearing, with no zero-point, thermal or entropy terms and no spin–orbit coupling. They hold for this slab and coverage, and the slab's size wasn't varied for this case."], "doubts": ["Some of these results are doubtful; see the notes after them."], "reacting_bonds": {"site_and_mechanism": "with the molecule's Ta brought to an O atom bonded to two Hf, and its N to a Hf atom bonded to six O", "bonds_to_form": ["Ta109–O107", "N120–Hf92"], "bonds_to_break": ["Ta109–N120"]}, "outcome": "One saddle was found on the path.", "values": [{"quantity": "barrier", "definition": "The energy of the saddle less that of the adsorbed complex. The path itself starts 0.97 eV above the latter, and no barrier between those two was calculated.", "eV": null}, {"quantity": "saddle's energy from the gas", "definition": "The energy of the saddle less that of the reactants apart. It's negative where the saddle lies below the gas's level.", "eV": null}, {"quantity": "reverse barrier", "definition": "The energy of the saddle less that of the path's end.", "eV": null}, {"quantity": "largest rise", "definition": "Each method's own largest rise from one state to a later one, between the reactants and the products, among the states that it calculated. In r²SCAN+rVV10 it's from the adsorbed complex to the saddle.", "eV": null}, {"quantity": "adsorption energy"}, {"quantity": "reaction energy", "definition": "The energy of the path's end less that of the reactants apart. It's negative where the step releases energy. The product is the minimum in which this path ends, and may not be the lowest.", "eV": {"r²SCAN+rVV10": -2.17, "HSE06-D3(BJ)": -2.46, "rev-vdW-DF2": -1.64, "RPBE": 0.98, "ωB97M-V": -2.36}, "agreement": "The slab's 4 methods with dispersion agree on the sign, and span 0.82 eV, or 38% of r²SCAN+rVV10's value. RPBE, without dispersion, has the opposite sign to r²SCAN+rVV10."}, {"quantity": "reaction energy to the lowest product found", "definition": "The same equation's energy, to the lowest product of a separate search over sites and conformers, which a learned potential proposed and DFT relaxed. No path to that product was calculated. This case's series take this value. Its route or site, before it relaxed: with the molecule's Ta brought to an O atom bonded to two Hf, and its N to a Hf atom bonded to six O. In it Hf92 is bonded to N111, O104, O85, O95, O102, O80 and O71; O107 is bonded to Ta109, Hf97 and Hf83; Ta109 is bonded to O107, N120, N147, N129, O100 and N138; N111 is bonded to C110, C112 and Hf92.", "eV": {"r²SCAN+rVV10": -3.57, "HSE06-D3(BJ)": -3.86, "rev-vdW-DF2": -2.79, "RPBE": 0.63, "ωB97M-V": -3.96}, "agreement": "The slab's 4 methods with dispersion agree on the sign, and span 1.17 eV, or 33% of r²SCAN+rVV10's value. RPBE, without dispersion, has the opposite sign to r²SCAN+rVV10."}], "notes": ["No rate is given, since the barrier or the vibrations that were calculated don't support one."], "states": {"about": "All of these are r²SCAN+rVV10's, unless a key names another method. An atom's number is its place in the cell, and a bonded neighbour is any atom within about 1.3 times the sum of the covalent radii, which at a saddle can be a mere contact. Energies count from the surface before the step, with any arriving gas far away. An imaginary wavenumber is from DFT's curvature along a direction that the optimiser's model gave, so its size is a lower limit. A slab's gap and edges are those of the whole thin slab at its k-points, surface states and underside included, so they aren't the material's own. Where a molecule has no bound empty level, its LUMO is a state of its box. The dipole is the whole cell's, and is positive where its positive end is on top.", "in_order": [{"state": "the surface before the step", "is": "a minimum", "bonded_neighbours_Å": {"Hf92": "O71 2.00, O104 2.07, O85 2.10, O95 2.15, O102 2.23, O80 2.23", "O107": "Hf83 1.97, Hf97 1.97"}, "bader_charges_e": {"Hf92": 2.69, "O107": -1.25}, "gap_eV": {"r²SCAN+rVV10": 4.56, "HSE06-D3(BJ)": 5.67}, "band_edges_from_the_vacuum_eV": {"r²SCAN+rVV10": {"highest_filled": -6.86, "lowest_empty": -2.3}, "HSE06-D3(BJ)": {"highest_filled": -7.54, "lowest_empty": -1.87}}, "dipole_e_Å": 0.0}, {"state": "the arriving gas", "is": "a molecule of TaC₁₀H₃₀N₅", "lengths_Å": {"Ta109–N120": 2.04}, "bonded_neighbours_Å": {"Ta109": "N138 1.98, N147 2.03, N111 2.03, N120 2.04, N129 2.04", "N120": "C121 1.45, C119 1.45, Ta109 2.04"}, "bader_charges_e": {"Ta109": 2.64, "N120": -1.21}, "homo_lumo_gap_eV": {"r²SCAN+rVV10": 3.62, "HSE06-D3(BJ)": 4.46}}, {"state": "the adsorbed complex", "is": "a minimum off the path, the lowest that was found with the gas whole and none of the step's bonds parted, which may lie at another site", "energy_eV": -2.3, "lengths_Å": {"Ta109–N120": 2.07, "Ta109–O108": 2.09, "N111–Hf98": 2.32}, "bonded_neighbours_Å": {"Hf98": "O95 2.09, O74 2.13, O108 2.15, O104 2.19, O77 2.23, O101 2.23, N111 2.32", "O108": "Hf84 2.08, Hf98 2.15, Ta109 2.09", "Ta109": "N138 2.04, N147 2.04, N129 2.06, N120 2.07, N111 2.36, O108 2.09", "N111": "C110 1.47, C112 1.48, Hf98 2.32, Ta109 2.36", "N120": "C121 1.44, C119 1.46, Ta109 2.07"}, "bader_charges_e": {"Hf98": 2.72, "O108": -1.33, "Ta109": 2.77, "N111": -1.25, "N120": -1.2, "sum over the atoms from the gas": 0.01}, "gap_eV": {"r²SCAN+rVV10": 2.63, "HSE06-D3(BJ)": 3.57}, "dipole_e_Å": 0.38, "other_bonds_since_the_reactants": "Hf91–H125, Hf98–N111 and O108–Ta109 formed"}, {"state": "the path's start", "is": "a minimum", "energy_eV": -1.32, "lengths_Å": {"Ta109–O107": 2.37, "N120–Hf92": 4.37, "Ta109–N120": 2.09}, "other_bonds_since_the_reactants": "Hf97–C128 formed"}, {"state": "the saddle", "is": "a saddle", "energy_eV": -0.84, "lengths_Å": {"Ta109–O107": 2.24, "N120–Hf92": 3.14, "Ta109–N120": 2.19}, "angles_deg": {"N120–Ta109–O107": 94, "Ta109–N120–Hf92": 125}, "imaginary_wavenumber_per_cm": 44, "bonded_neighbours_Å": {"Hf92": "O71 2.04, O104 2.06, O85 2.12, O95 2.17, O102 2.20, O80 2.24", "O107": "Hf83 2.08, Hf97 2.12, Ta109 2.24", "Ta109": "N138 2.02, N111 2.08, N129 2.09, N147 2.09, N120 2.19, O107 2.24", "N120": "C119 1.46, C121 1.46, Ta109 2.19"}, "bader_charges_e": {"Hf92": 2.71, "O107": -1.34, "Ta109": 2.76, "N120": -1.22, "sum over the atoms from the gas": -0.01}, "gap_eV": {"r²SCAN+rVV10": 2.36, "HSE06-D3(BJ)": 3.28}, "dipole_e_Å": 0.27, "other_bonds_since_the_reactants": "Hf97–C128 formed"}, {"state": "the path's end", "is": "a minimum", "energy_eV": -2.17, "lengths_Å": {"Ta109–O107": 1.98, "N120–Hf92": 2.1, "Ta109–N120": 4.84}, "bonded_neighbours_Å": {"Hf92": "N120 2.10, O104 2.14, O85 2.14, O95 2.18, O102 2.24, O71 2.31, O80 2.32", "O107": "Ta109 1.98, Hf97 2.17, Hf83 2.20", "Ta109": "N129 1.96, N138 2.00, N111 2.06, N147 2.08, O107 1.98", "N120": "C121 1.45, C119 1.45, Hf92 2.10"}, "bader_charges_e": {"Hf92": 2.69, "O107": -1.33, "Ta109": 2.7, "N120": -1.23, "sum over the atoms from the gas": 0.05}, "gap_eV": {"r²SCAN+rVV10": 2.4, "HSE06-D3(BJ)": 3.28}, "dipole_e_Å": 0.71}]}, "structures": {"about": "Positions in Å of the reacting groups and the atoms that hold them, with the vacuum along +z. The slab is periodic in its plane, so two bonded atoms may be printed a cell apart. The minima and saddles are r²SCAN+rVV10's.", "the path's start": "O71 5.18 10.25 11.63; O80 3.07 11.03 12.84; Hf83 2.08 9.10 13.35; O85 7.16 11.13 13.63; Hf92 5.14 10.58 13.60; O95 6.36 8.82 13.84; Hf97 -0.57 10.83 13.92; O102 4.58 12.62 14.17; O104 3.93 9.06 14.25; O107 0.98 9.87 14.92; Ta109 1.10 9.50 17.26; C110 0.96 6.56 18.26; N111 0.46 7.54 17.30; C112 -0.56 6.92 16.50; H113 0.14 6.18 18.89; H114 1.40 5.68 17.76; H115 1.71 7.01 18.91; H116 -1.06 7.71 15.91; H117 -1.34 6.43 17.10; H118 -0.14 6.12 15.86; C119 4.27 9.59 17.37; N120 3.07 8.85 17.03; C121 3.47 7.50 16.75; H122 4.81 9.13 18.21; H123 4.05 10.62 17.64; H124 4.98 9.61 16.52; H125 2.69 6.94 16.22; H126 3.75 6.93 17.65; H127 4.41 7.48 16.14; C128 -1.39 11.17 16.58; N129 -0.94 9.97 17.20; C130 -2.10 9.27 17.68; H131 -0.55 11.78 16.21; H132 -1.97 11.84 17.23; H133 -2.12 10.95 15.76; H134 -2.81 9.06 16.86; H135 -2.65 9.87 18.42; H136 -1.84 8.32 18.14; C137 2.32 10.01 20.03; N138 1.19 9.54 19.26; C139 0.12 9.16 20.16; H140 3.06 10.50 19.40; H141 2.82 9.19 20.56; H142 2.00 10.74 20.79; H143 -0.35 10.04 20.62; H144 -0.64 8.59 19.64; H145 0.51 8.54 20.98; C146 1.23 12.48 18.23; N147 1.67 11.50 17.25; C148 2.58 12.10 16.32; H149 0.54 12.02 18.94; H150 2.07 12.91 18.78; H151 0.71 13.32 17.74; H152 2.12 12.98 15.81; H153 3.49 12.49 16.80; H154 2.88 11.37 15.58", "the saddle": "O71 5.18 10.25 11.67; O80 3.08 11.04 12.85; Hf83 2.09 9.10 13.28; O85 7.15 11.14 13.63; Hf92 5.10 10.57 13.68; O95 6.38 8.82 13.88; Hf97 -0.55 10.86 13.92; O102 4.58 12.66 14.15; O104 3.93 8.94 14.15; O107 1.14 10.01 14.88; Ta109 1.78 10.00 17.03; C110 2.39 6.89 17.51; N111 1.53 7.94 16.96; C112 0.29 7.31 16.56; H113 1.81 6.21 18.16; H114 2.83 6.27 16.72; H115 3.20 7.31 18.10; H116 -0.35 8.03 16.03; H117 -0.27 6.94 17.43; H118 0.47 6.42 15.93; C119 4.80 11.37 17.03; N120 3.91 10.32 16.57; C121 4.64 9.07 16.82; H122 5.17 11.18 18.05; H123 4.34 12.35 17.03; H124 5.71 11.45 16.41; H125 4.12 8.21 16.41; H126 4.78 8.90 17.90; H127 5.65 9.09 16.37; C128 -1.06 11.08 16.64; N129 -0.27 10.14 17.36; C130 -1.08 9.49 18.37; H131 -0.42 11.81 16.13; H132 -1.73 11.69 17.27; H133 -1.77 10.59 15.93; H134 -1.97 9.01 17.93; H135 -1.45 10.21 19.11; H136 -0.52 8.73 18.89; C137 3.00 10.76 19.74; N138 2.24 9.77 18.99; C139 1.81 8.74 19.92; H140 3.26 11.60 19.11; H141 3.92 10.32 20.15; H142 2.41 11.13 20.59; H143 1.16 9.17 20.70; H144 1.26 7.95 19.42; H145 2.67 8.29 20.43; C146 0.90 12.72 18.28; N147 1.67 12.07 17.23; C148 2.23 13.10 16.40; H149 0.43 11.98 18.93; H150 1.54 13.37 18.90; H151 0.11 13.37 17.87; H152 1.44 13.71 15.92; H153 2.86 13.82 16.95; H154 2.89 12.64 15.65", "the path's end": "O71 5.16 10.23 11.67; O80 3.07 11.01 12.95; Hf83 2.15 9.06 13.26; O85 7.17 11.15 13.62; Hf92 5.12 10.59 13.95; O95 6.35 8.80 13.80; Hf97 -0.61 10.86 13.80; O102 4.54 12.74 14.21; O104 3.87 8.90 14.34; O107 0.99 9.93 14.92; Ta109 0.74 9.71 16.87; C110 1.75 6.76 16.81; N111 0.62 7.66 16.80; C112 -0.60 6.90 16.64; H113 1.70 6.03 17.64; H114 1.78 6.15 15.89; H115 2.69 7.31 16.89; H116 -1.45 7.55 16.41; H117 -0.86 6.32 17.54; H118 -0.48 6.13 15.86; C119 5.98 11.68 16.76; N120 5.43 10.56 16.02; C121 5.79 9.33 16.69; H122 5.71 11.61 17.83; H123 5.61 12.62 16.37; H124 7.08 11.74 16.71; H125 5.14 8.50 16.38; H126 5.69 9.42 17.78; H127 6.83 9.00 16.49; C128 -2.07 10.77 17.03; N129 -1.08 9.88 17.58; C130 -1.61 9.14 18.71; H131 -1.64 11.48 16.32; H132 -2.54 11.37 17.82; H133 -2.88 10.21 16.53; H134 -2.50 8.57 18.42; H135 -1.90 9.83 19.52; H136 -0.87 8.44 19.11; C137 3.17 10.37 18.61; N138 2.08 9.44 18.34; C139 2.01 8.43 19.37; H140 3.58 10.78 17.69; H141 3.98 9.84 19.12; H142 2.85 11.19 19.27; H143 1.89 8.90 20.36; H144 1.18 7.75 19.21; H145 2.94 7.83 19.41; C146 0.54 12.64 17.99; N147 1.07 11.76 16.95; C148 2.17 12.42 16.29; H149 -0.24 12.13 18.55; H150 1.32 12.96 18.69; H151 0.11 13.55 17.55; H152 1.86 13.38 15.82; H153 2.98 12.68 16.99; H154 2.62 11.75 15.56"}, "notes_on_the_results": {"doubts": ["Off the path, the search met a minimum at -2.57 eV in r²SCAN+rVV10, in which bonds have already changed (Ta109–N111 parted). So there may be an easier way, and no value counts from it.", "The path's start lies 0.97 eV above the adsorbed complex. No path up to it was converged, so a higher saddle may lie there. Or a much easier way may start from that complex.", "Another proposed path, which might be lower, came to nothing in DFT. The path has a hump, at which no saddle was found."]}, "run_times": ["search for the step's paths with the learned potential PET-MAD and D3(BJ) (154 atoms): 15,679 s on 16 vCPUs (AMD EPYC).", "first guesses at the step's saddles with the learned potential PET-MAD and D3(BJ) (154 atoms): 1,283 s on 16 vCPUs (AMD EPYC).", "searches for saddles and their ends with a learned potential, and not DFT, 3 runs (154 atoms): 48 to 422 s each on one shared H100.", "turning groups about their bonds, with no energies: 5 s on 4 vCPUs (AMD EPYC).", "relaxations with a learned potential, and not DFT, 2 runs (154 atoms): 31 to 41 s each on one shared H100.", "checks of the proposed structures with the learned potential PET-MAD and D3(BJ), 2 runs (154 atoms): 65 to 891 s each on 8 vCPUs (Intel Xeon).", "r²SCAN+rVV10 relaxation in our DFT code, with the learned potential PET-MAD choosing the steps, 9 runs (108 to 154 atoms): 40 to 310 s each on 16 vCPUs (AMD EPYC, Intel Xeon).", "r²SCAN+rVV10 single point in our DFT code, with a search for lower electronic states, 12 runs (108 to 154 atoms): 84 to 401 s each on 16 vCPUs (AMD EPYC, AMD EPYC 9755, Intel Xeon).", "r²SCAN+rVV10 relaxation of a molecule in our DFT code, with the learned potential PET-MAD choosing the steps (46 atoms): 52 s on 16 vCPUs (AMD EPYC).", "r²SCAN+rVV10 single point of a molecule in our DFT code, with a search for lower electronic states (46 atoms): 48 s on 16 vCPUs (AMD EPYC).", "r²SCAN+rVV10 search for saddles and their ends in our DFT code, with the learned potential PET-MAD choosing the steps (154 atoms): 7,932 s on 16 vCPUs (Intel Xeon).", "search for the lowest product with the learned potential PET-MAD and D3(BJ) (154 atoms): 1,021 s on 16 vCPUs (AMD EPYC).", "rev-vdW-DF2 single point in our DFT code, with a search for lower electronic states, 2 runs (108 to 154 atoms): 39 to 126 s each on 16 vCPUs (AMD EPYC).", "RPBE single point in our DFT code, with a search for lower electronic states, 2 runs (108 to 154 atoms): 36 to 188 s each on 16 vCPUs (AMD EPYC, Intel Xeon).", "HSE06-D3(BJ) single point in our DFT code, with a search for lower electronic states (154 atoms): 26 s on one H100.", "ωB97M-V single point in our DFT code, with a search for lower electronic states (154 atoms): 60 s on one H100.", "rev-vdW-DF2 single point of a molecule in our DFT code, with a search for lower electronic states (46 atoms): 31 s on 16 vCPUs (AMD EPYC).", "RPBE single point of a molecule in our DFT code, with a search for lower electronic states (46 atoms): 21 s on 16 vCPUs (AMD EPYC).", "HSE06-D3(BJ) single point of a molecule in our DFT code, with a search for lower electronic states (46 atoms): 11 s on one H200.", "ωB97M-V single point of a molecule in our DFT code, with a search for lower electronic states (46 atoms): 20 s on one H200.", "HSE06-D3(BJ) single point in our DFT code, with a search for lower electronic states (108 atoms): 21 s on one H200.", "ωB97M-V single point in our DFT code, with a search for lower electronic states (108 atoms): 51 s on one H200.", "rev-vdW-DF2 single points on 3 structures in our DFT code, with a search for lower electronic states (154 atoms): 289 s on 16 vCPUs (AMD EPYC).", "RPBE single points on 3 structures in our DFT code, with a search for lower electronic states (154 atoms): 337 s on 16 vCPUs (Intel Xeon).", "HSE06-D3(BJ) single points on 3 structures in our DFT code, with a search for lower electronic states (154 atoms): 72 s on one H100.", "ωB97M-V single points on 3 structures in our DFT code, with a search for lower electronic states (154 atoms): 176 s on one H100.", "r²SCAN+rVV10 force constants by finite differences in our DFT code, 5 runs (46 to 154 atoms): 647 to 5,852 s each on 16 vCPUs (AMD EPYC, Intel Xeon)."]}